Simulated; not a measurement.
{"formula": "Li2ThTe3", "space_group": "C2/m", "property": "band gap", "method": {"name": "HSE06, without phonons or spin–orbit coupling, but for the values that name the coupling", "program": "dft", "known_error": "In our tests on 150 semiconductors to which it gave 1 to 4 eV, HSE06 missed the measured gap by 0.3 eV on average, and was up to about 1 eV too narrow in ionic ones."}, "notes": ["The change that spin–orbit coupling makes to the gap is from HSE06 made self-consistent with it.", "In our tests on 16 gaps under 4 eV, HSE06 with the coupling was 0.2 eV narrower than measured on average, and it can be 1 eV narrower in an ionic crystal.", "Coordinates of k are in the reciprocal axes of the conventional cell."], "structure": {"cell": {"a": 7.617, "b": 13.203, "c": 7.439, "beta": 109.97}, "sites": [["Li", "2a", 0, 0, 0], ["Li", "2d", 0, 0.5, 0.5], ["Li", "4g", 0, 0.3274, 0], ["Th", "4h", 0, 0.1661, 0.5], ["Te", "4i", 0.2534, 0, 0.7603], ["Te", "8j", 0.2507, 0.3341, 0.7562]], "relaxed_in": "r²SCAN+rVV10", "starting_structure": "a calculated one, made by putting other elements into a structure from the Materials Project or the Crystallography Open Database and relaxing it with the learned potential PET-OMat"}, "values": {"band_gap_eV": 1.85, "gap_type": "direct", "valence_top_at": "zone-boundary point k = (0, 1, 0)", "conduction_bottom_at": "zone-boundary point k = (0, 1, 0)", "least_direct_gap_eV": 1.85, "band_gap_with_spin_orbit_eV": 1.67, "gap_type_with_spin_orbit": "indirect", "least_direct_gap_with_spin_orbit_eV": 1.79}, "ground_state": {"method": "r²SCAN+rVV10", "program": "dft", "energy_above_hull_meV_per_atom": 12, "band_gap_eV": 1.64, "band_gap_with_spin_orbit_eV": 1.5, "magnetic_order": "none"}, "run_times": {"this_property": ["HSE06 single point with band energies, 2 runs (12 atoms): 9 s (18 k-points, bands at 2 k-points) and 13 s (3×3×3 k-mesh, bands at 7 k-points) on 16 vCPUs (AMD EPYC).", "HSE06+SOC single point with band energies (12 atoms, 18 k-points, bands at 2 k-points): 1.9 min on 32 vCPUs (Intel Xeon).", "Together these used 65 vCPU-minutes."]}}